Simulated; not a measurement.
{"title": "C(CH₃)₃* → H* + CH₂C(CH₃)₂(g), at two bonded surface atoms (Ga–C(CH₃)₃ and bare As) on GaAs(110)", "sort": "β-hydride elimination", "process": "epitaxy on GaAs from the vapour, or its doping, pretreatment or contamination", "equation": "C(CH₃)₃* → H* + CH₂C(CH₃)₂(g)", "surface": "GaAs(110): unreconstructed, and the face of cleavage rather than the usual one of growth. It is clean but for the reacting site. The site is two bonded surface atoms (Ga and As), of which the first bears C(CH₃)₃ and the second nothing. In the equation, * marks a group on the surface.", "series": [{"series": "β-hydride elimination, as the reaction changes (crystal: GaAs; face: (110); cover of the other sites: none; site: two bonded surface atoms; other atom's group: nothing)", "what_changes": "the reaction", "here": "C(CH₃)₃* → H* + CH₂C(CH₃)₂(g), at two bonded surface atoms (Ga–C(CH₃)₃ and bare As)"}, {"series": "β-hydride elimination, as the face changes (reaction: C(CH₃)₃* → H* + CH₂C(CH₃)₂(g); crystal: GaAs; cover of the other sites: none; other atom's group: nothing)", "what_changes": "the face", "here": "(110), at two bonded surface atoms (Ga–C(CH₃)₃ and bare As)"}, {"series": "β-hydride elimination, as the crystal changes (reaction: C(CH₃)₃* → H* + CH₂C(CH₃)₂(g); face: (110); cover of the other sites: none; site: two bonded surface atoms; other atom's group: nothing)", "what_changes": "the crystal", "here": "GaAs, at two bonded surface atoms (Ga–C(CH₃)₃ and bare As)"}], "method": {"slab": "The slab has 5 atomic layers, and was built at the bulk's r²SCAN+rVV10 lattice constants. Its lowest layer is held, as is the underside's ending of H. The top's reconstruction and cover were chosen, and weren't tested against others. For this record DFT relaxed all but the 24 held atoms of the slab's 85 (Ga₃₀As₃₀C₄H₂₁), in a periodic cell of 11.98 by 11.30 Å at 90° (1.35 nm²) that is 27.5 Å high.", "dft": "Plane-wave PAW DFT in our DFT code, with a cutoff of 510 eV (around which the plane waves fade out), a 2×2 mesh of k-points shifted from Γ by 0.5 and 0.5 of a step, Gaussian smearing of 0.02 eV and a dipole correction. Each gas is one molecule in a box, at the same cutoff. Structures were converged on r²SCAN+rVV10's own forces, to 0.03 eV/Å unless a doubt says otherwise, by our optimiser, in which a learned potential only chooses the next point. Each energy is then a single point with a search for lower electronic states, magnetic ones included. The values in HSE06-D3(BJ), rev-vdW-DF2 and RPBE are such single points on r²SCAN+rVV10's structures, and not those methods' own minima or saddles. RPBE has no dispersion term, so can put a state that dispersion binds, as it does a large adsorbed molecule, far too high.", "search": "Paths were searched with the potential PET-MAD (PET-MAD-S 1.6, learned from r²SCAN without spin), with D3(BJ) added. From 12 choices of reacting atoms it relaxed 101 poses with the bonds half made, tried to climb from 15 of them to saddles, and drove the bonds from 10 other starts, and found 9 paths, repeats included. The choices were of these sorts: the group's β H atom goes to the Ga atom that bore the alkyl; the group's β H atom goes to a surface As atom that is bonded to its site; the group's β H atom goes to a surface Ga atom that is two bonds from its site. 2 of the lowest paths were then tried in DFT. The record gives one that runs downhill from the gas if there is one, and otherwise the lowest, preferring those without side reactions. Each saddle has a negative curvature in DFT, and was followed down on both sides. A lower path, or another reaction altogether, may exist.", "zero_point_terms": "They are harmonic, from the vibrations of 17 atoms at and around the reacting bonds, with all the others held. Each is for r²SCAN+rVV10's own states, and needn't suit a method whose value is between others.", "warnings": "The optimiser's points go through the program's interface for dynamics, which can warn of a trajectory's energy whenever the search jumps to an unrelated structure. A real change of electronic state at a given structure shows against its single point, and is then listed as a doubt."}, "known_errors": ["Too few measurements were found to check this sort of step. Against 2 barriers to ethylene's leaving from ethyl groups on Si(001), with and without Ge, with zero-point terms added and the lowest of our mechanisms for each, r²SCAN+rVV10 was off by 0.06 eV on average (3% of their mean size), and too high in 1. On the same structures the error was 0.17 eV (9%) in HSE06-D3(BJ), 0.16 eV (8%) in rev-vdW-DF2, 0.59 eV (31%) in RPBE. Both references rest on desorption peaks with an assumed prefactor, and are uncertain by about 15%.", "In 94 random steps of this kind, a second search with two to four times the tries found a path more than 0.1 eV lower, or one with no barrier, in 6, where barriers averaged 1.0 eV. Six slower ones hadn't ended, and neither search can find a mechanism that wasn't among its routes.", "On our structures, mostly of non-metals, VASP's single points repeated 133 of r²SCAN+rVV10's barriers to 0.008 eV on average (1% of their mean size), and 159 reaction energies to 0.012 eV (1%). A finer k-mesh moved such values by under 0.01 eV on average (under 1%), and by 0.17 eV at most.", "Energies are electronic ones, extrapolated to no smearing, with no zero-point, thermal or entropy terms and no spin–orbit coupling. They hold for this slab and coverage, and the slab's size wasn't varied for this case."], "doubts": ["Some of these results are doubtful; see the notes after them."], "reacting_bonds": {"site_and_mechanism": "the group's β H atom goes to the Ga atom that bore the alkyl", "bonds_to_form": ["H80–Ga5"], "bonds_to_break": ["C78–H80", "Ga5–C73"], "bonds_free_to_break_or_stay": ["Ga5–C78"]}, "outcome": "One saddle was found on the path.", "values": [{"quantity": "barrier, for a later part of the step", "definition": "The energy of the saddle less that of the surface before the step. The path itself starts 0.32 eV above the latter, and no barrier between those two was calculated.", "eV": {"r²SCAN+rVV10": 1.23, "HSE06-D3(BJ)": 1.43, "rev-vdW-DF2": 1.02, "RPBE": 0.71}, "agreement": "The slab's 3 methods with dispersion span 0.41 eV, or 33% of r²SCAN+rVV10's value.", "zero_point_term_to_add_eV": {"r²SCAN+rVV10": -0.21}}, {"quantity": "reverse barrier, for a part of the step", "definition": "The energy of the saddle less that of the path's end.", "eV": {"r²SCAN+rVV10": 0.46, "HSE06-D3(BJ)": 0.63, "rev-vdW-DF2": 0.33, "RPBE": 0.24}, "agreement": "The slab's 3 methods with dispersion span 0.30 eV, or 65% of r²SCAN+rVV10's value.", "zero_point_term_to_add_eV": {"r²SCAN+rVV10": -0.06}}, {"quantity": "reaction energy", "definition": "The energy of the products apart less that of the surface before the step. It's negative where the step releases energy. The surface after was relaxed from this path's end, and may not be in its lowest form.", "eV": {"r²SCAN+rVV10": 1.12, "HSE06-D3(BJ)": 1.26, "rev-vdW-DF2": 1.0, "RPBE": 0.24}, "agreement": "The slab's 3 methods with dispersion agree on the sign, and span 0.26 eV, or 23% of r²SCAN+rVV10's value. RPBE, without dispersion, has the same sign as r²SCAN+rVV10.", "zero_point_term_to_add_eV": {"r²SCAN+rVV10": -0.18}}, {"quantity": "reaction energy before anything leaves", "definition": "The energy of the path's end less that of the surface before the step.", "eV": {"r²SCAN+rVV10": 0.77, "HSE06-D3(BJ)": 0.81, "rev-vdW-DF2": 0.69, "RPBE": 0.47}, "agreement": "The slab's 3 methods with dispersion agree on the sign, and span 0.12 eV, or 16% of r²SCAN+rVV10's value. RPBE, without dispersion, has the same sign as r²SCAN+rVV10.", "zero_point_term_to_add_eV": {"r²SCAN+rVV10": -0.15}}, {"quantity": "desorption energy of what leaves", "definition": "The energy of the products apart less that of the path's end. It includes the surface's relaxation afterwards, and no barrier to it was searched for.", "eV": {"r²SCAN+rVV10": 0.35, "HSE06-D3(BJ)": 0.46, "rev-vdW-DF2": 0.31, "RPBE": -0.23}, "agreement": "The slab's 3 methods with dispersion agree on the sign, and span 0.15 eV, or 43% of r²SCAN+rVV10's value. RPBE, without dispersion, has the opposite sign to r²SCAN+rVV10.", "zero_point_term_to_add_eV": {"r²SCAN+rVV10": -0.02}}], "notes": ["No rate is given, since the barrier or the vibrations that were calculated don't support one."], "states": {"about": "All of these are r²SCAN+rVV10's, unless a key names another method. An atom's number is its place in the cell, and a bonded neighbour is any atom within about 1.3 times the sum of the covalent radii, which at a saddle can be a mere contact. Energies count from the surface before the step, with any arriving gas far away. An imaginary wavenumber is from DFT's curvature along a direction that the optimiser's model gave, so its size is a lower limit. Stiff vibrations are the harmonic ones above 1300 cm⁻¹, of the atoms around the reacting bonds alone. Atoms' moments are Hirshfeld's. A slab's gap and edges are those of the whole thin slab at its k-points, surface states and underside included, so they aren't the material's own. Those points omit Γ, so they can overstate even the slab's gap, and serve only to compare states. Where a molecule has no bound empty level, its LUMO is a state of its box. The dipole is the whole cell's, and is positive where its positive end is on top.", "in_order": [{"state": "the surface before the step", "is": "a minimum", "energy_eV": 0.0, "lengths_Å": {"H80–Ga5": 2.95, "C78–H80": 1.09, "Ga5–C73": 2.03, "Ga5–C78": 2.85}, "bonded_neighbours_Å": {"Ga5": "C73 2.03, As2 2.45, As17 2.54, As3 2.56", "C73": "C82 1.52, C74 1.53, C78 1.53, Ga5 2.03", "C78": "H81 1.09, H80 1.09, H79 1.10, C73 1.53", "H80": "C78 1.09"}, "bader_charges_e": {"Ga5": 0.88, "C73": -0.25, "C78": 0.02, "H80": -0.01}, "moments_muB": {"cell": 1.0, "As3": 0.61}, "gap_eV": {"r²SCAN+rVV10": 0.61, "HSE06-D3(BJ)": 1.02}, "band_edges_from_the_vacuum_eV": {"r²SCAN+rVV10": {"highest_filled": -5.28, "lowest_empty": -4.67}, "HSE06-D3(BJ)": {"highest_filled": -5.48, "lowest_empty": -4.46}}, "dipole_e_Å": -0.02}, {"state": "the path's start", "is": "a minimum", "energy_eV": 0.32, "lengths_Å": {"H80–Ga5": 2.24, "C78–H80": 1.13, "Ga5–C73": 4.25, "Ga5–C78": 3.08}}, {"state": "the saddle", "is": "a saddle", "energy_eV": 1.23, "lengths_Å": {"H80–Ga5": 1.62, "C78–H80": 1.99, "Ga5–C73": 4.1, "Ga5–C78": 3.48}, "angles_deg": {"C78–H80–Ga5": 149, "C73–Ga5–H80": 15, "C78–Ga5–H80": 17}, "imaginary_wavenumber_per_cm": 248, "bonded_neighbours_Å": {"Ga5": "H80 1.62, As17 2.44, As2 2.46, As3 2.48", "C73": "C78 1.35, C82 1.49, C74 1.49", "C78": "H79 1.08, H81 1.08, C73 1.35", "H80": "Ga5 1.62"}, "bader_charges_e": {"Ga5": 0.77, "C73": 0.01, "C78": -0.04, "H80": -0.24}, "moments_muB": {"cell": 1.0, "As3": 0.13, "C73": 0.11}, "gap_eV": {"r²SCAN+rVV10": 0.12, "HSE06-D3(BJ)": 0.27}, "dipole_e_Å": 0.2}, {"state": "the path's end", "is": "a minimum", "energy_eV": 0.77, "lengths_Å": {"H80–Ga5": 1.55, "C78–H80": 3.74, "Ga5–C73": 4.16, "Ga5–C78": 4.31}, "bonded_neighbours_Å": {"Ga5": "H80 1.55, As2 2.44, As17 2.48, As3 2.53", "C73": "C78 1.33, C82 1.50, C74 1.50", "C78": "H81 1.08, H79 1.08, C73 1.33", "H80": "Ga5 1.55"}, "bader_charges_e": {"Ga5": 0.85, "C73": -0.01, "C78": -0.05, "H80": -0.34}, "moments_muB": {"cell": 1.0, "As3": 0.6}, "gap_eV": {"r²SCAN+rVV10": 0.57, "HSE06-D3(BJ)": 0.96}, "dipole_e_Å": -0.08}, {"state": "the surface after the step", "is": "a minimum", "lengths_Å": {"H80–Ga5": 1.55}, "stiff_vibrations_per_cm": [1950], "bonded_neighbours_Å": {"Ga5": "H80 1.55, As2 2.44, As17 2.47, As3 2.53", "H80": "Ga5 1.55"}, "bader_charges_e": {"Ga5": 0.85, "H80": -0.35}, "moments_muB": {"cell": 1.0, "As3": 0.6}, "gap_eV": {"r²SCAN+rVV10": 0.56, "HSE06-D3(BJ)": 0.94}, "band_edges_from_the_vacuum_eV": {"r²SCAN+rVV10": {"highest_filled": -5.51, "lowest_empty": -4.95}, "HSE06-D3(BJ)": {"highest_filled": -5.67, "lowest_empty": -4.73}}, "dipole_e_Å": -0.16}, {"state": "the leaving gas", "is": "a molecule of C₄H₈", "bonded_neighbours_Å": {"C73": "C78 1.33, C82 1.50, C74 1.50", "C78": "H79 1.08, H81 1.08, C73 1.33"}, "bader_charges_e": {"C73": -0.01, "C78": -0.05}, "homo_lumo_gap_eV": {"r²SCAN+rVV10": 5.8, "HSE06-D3(BJ)": 6.16}}]}, "structures": {"about": "Positions in Å of the reacting groups and the atoms that hold them, with the vacuum along +z. The slab is periodic in its plane, so two bonded atoms may be printed a cell apart. The minima and saddles are r²SCAN+rVV10's.", "the path's start": "As2 3.99 1.15 15.49; As3 7.99 1.15 15.49; Ga5 5.99 2.40 14.89; As17 5.99 4.17 13.25; C73 5.30 4.51 18.51; C74 3.85 4.18 18.61; H75 3.40 4.62 19.50; H76 3.30 4.60 17.75; H77 3.67 3.11 18.61; C78 6.16 3.64 17.70; H79 5.95 2.57 17.86; H80 5.98 3.83 16.61; H81 7.23 3.82 17.85; C82 5.76 5.86 18.91; H83 5.32 6.17 19.86; H84 6.85 5.92 18.99; H85 5.46 6.62 18.17", "the saddle": "As2 4.00 1.16 15.49; As3 7.99 1.17 15.48; Ga5 5.98 2.60 15.20; As17 5.99 4.10 13.28; C73 5.08 4.42 18.76; C74 3.60 4.23 18.65; H75 3.08 4.64 19.52; H76 3.23 4.79 17.79; H77 3.33 3.18 18.53; C78 5.93 3.39 18.58; H79 5.57 2.37 18.48; H80 6.04 3.40 16.60; H81 7.00 3.53 18.66; C82 5.55 5.81 18.98; H83 5.14 6.22 19.91; H84 6.64 5.87 19.02; H85 5.20 6.46 18.17", "the path's end": "As2 3.98 1.13 15.53; As3 7.91 1.47 15.13; Ga5 5.76 2.78 15.38; As17 5.99 4.10 13.30; C73 3.22 3.59 18.58; C74 2.06 3.99 17.72; H75 1.49 4.82 18.17; H76 2.41 4.39 16.76; H77 1.37 3.16 17.55; C78 3.41 2.33 18.96; H79 2.72 1.54 18.68; H80 5.95 3.72 16.60; H81 4.25 2.05 19.57; C82 4.15 4.70 18.96; H83 3.61 5.48 19.51; H84 4.97 4.34 19.58; H85 4.56 5.18 18.07"}, "notes_on_the_results": {"doubts": ["As relaxed, the path's start differs from the surface as it was built and described: it has lost 1 Ga–C bond.", "At the path's start Ga5–C73 parted already. No saddle was located for that, and one may lie higher.", "Another proposed path, which might be lower, came to nothing in DFT. What was to leave only moved into another bond."]}, "run_times": ["relaxations with the learned potential PET-MAD and D3(BJ) (85 atoms): 44 s on 8 vCPUs (AMD EPYC).", "search for the step's paths with the learned potential PET-MAD and D3(BJ) (85 atoms): 1,518 s on 16 vCPUs (AMD EPYC).", "r²SCAN+rVV10 relaxation in our DFT code, with the learned potential PET-MAD choosing the steps, 2 runs (73 to 85 atoms): 758 to 1,923 s each on 16 vCPUs (Intel Xeon).", "r²SCAN+rVV10 single point in our DFT code, with a search for lower electronic states, 5 runs (73 to 85 atoms): 277 to 400 s each on 16 vCPUs (AMD EPYC, Intel Xeon).", "r²SCAN+rVV10 search for saddles and their ends in our DFT code, with the learned potential PET-MAD choosing the steps (85 atoms): 9,112 s on 16 vCPUs (AMD EPYC).", "r²SCAN+rVV10 relaxation of a molecule in our DFT code, with the learned potential PET-MAD choosing the steps (12 atoms): 53 s on 8 vCPUs (Intel Xeon).", "r²SCAN+rVV10 single point of a molecule in our DFT code, with a search for lower electronic states (12 atoms): 83 s on 8 vCPUs (Intel Xeon).", "rev-vdW-DF2 single point of a molecule in our DFT code, with a search for lower electronic states (12 atoms): 31 s on 8 vCPUs (AMD EPYC).", "RPBE single point of a molecule in our DFT code, with a search for lower electronic states (12 atoms): 17 s on 8 vCPUs (AMD EPYC).", "HSE06-D3(BJ) single point of a molecule in our DFT code, with a search for lower electronic states (12 atoms): 42 s on 8 vCPUs (AMD EPYC).", "rev-vdW-DF2 single point in our DFT code, with a search for lower electronic states (85 atoms): 227 s on 16 vCPUs (Intel Xeon).", "RPBE single point in our DFT code, with a search for lower electronic states (85 atoms): 188 s on 16 vCPUs (Intel Xeon).", "HSE06-D3(BJ) single point in our DFT code, with a search for lower electronic states (85 atoms): 24 s on one H100.", "rev-vdW-DF2 single points on 3 structures in our DFT code, with a search for lower electronic states (85 atoms): 1,858 s on 16 vCPUs (Intel Xeon).", "RPBE single points on 3 structures in our DFT code, with a search for lower electronic states (85 atoms): 676 s on 16 vCPUs (AMD EPYC).", "HSE06-D3(BJ) single points on 3 structures in our DFT code, with a search for lower electronic states (85 atoms): 77 s on one H100.", "r²SCAN+rVV10 force constants by finite differences in our DFT code, 4 runs (73 to 85 atoms): 1,053 to 6,811 s each on 16 vCPUs (AMD EPYC, Intel Xeon).", "r²SCAN+rVV10 force constants by finite differences in our DFT code (12 atoms): 280 s on 8 vCPUs (AMD EPYC)."]}